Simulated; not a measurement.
{"material": "amorphous Si₅₈Nb₃₀Zr₇Ti₅ oxide", "family": "optical oxide films and glasses", "design": {"base": "Si", "second": "Zr", "second_percent": 7, "third": "Ti", "third_percent": 5, "fourth": "Nb", "fourth_percent": 30}, "nominal_atomic_percent": {"Nb": 9.52, "O": 68.25, "Si": 18.41, "Ti": 1.59, "Zr": 2.22}, "method": "One cell of this glass, which learned potentials quenched from the melt and DFT then relaxed. One cell's values scatter about the glass's. Springs kept the hot anions from pairing. So fast a quench leaves more disorder than a real glass has, and the composition may really crystallise or unmix. VASP then calculated the cells in r²SCAN+rVV10 at one k-point, without spin. A learned potential proposes how the ions follow a strain or a field, and directions in which it slides are pinned. That can leave one cell's modulus a fifth too high. The moduli are Voigt's averages, an upper bound. Neighbours are counted within 1.32 times the cation's usual distance to its three nearest anions, and their means are over the cations. The mean bond length averages each kind of bond's median. The formation energy is from the elements' crystals and molecules, with no correction. The electrons' responses are plain r²SCAN's. The spectrum is of independent electrons on a finer mesh, with the empty bands raised by HSE06's shift. Tauc's line is fitted where α is 30,000 to 200,000 per cm, and no gap is given where it ends well below the cells' lowest transitions. The index is at 633 nm, from ε∞ in a finite field, with that spectrum's dispersion.", "check_against_measurements": {"summary": "Against measurements on dense films and bulk glasses of oxides and oxynitrides, this method's mean error, and its root-mean-square error in a change, were: density 1% low and 5% (45 cases); Young's modulus 18% low and 21% (29 cases); index 1% high and 3% (34 cases); dielectric constant κ 3% low and 37% (76 cases); Tauc gap 13% low and 23% (31 cases, and 1 with no value). Over amorphous materials of all sorts, they were 1% high and 2% for 50 bond lengths, and 1% high and 13% for 53 coordination numbers. No formation energy or thermal conductivity was compared.", "properties": {"density": {"bar": "met", "least_change_taken_as_resolved": "12%"}, "Young's modulus": {"bar": "missed, with an error in a change of 21% (23% among films), against a bar of 11% and 64% for predicting no change", "least_change_taken_as_resolved": "26%"}, "refractive index": {"bar": "missed, with an error in a change of 4.1% among films, against a bar of 3.5% and 19% for predicting no change", "least_change_taken_as_resolved": "7%"}, "dielectric constant κ": {"bar": "missed, with an error in a change of 37% (45% among films), against a bar of 15% and 90% for predicting no change", "least_change_taken_as_resolved": "57%"}, "Tauc gap": {"bar": "missed, with an error in a change of 23%, against a bar of 9% and 39% for predicting no change", "least_change_taken_as_resolved": "26%"}, "mean bond length": {"bar": "missed, with an error in a change of 2.7% among films, against a bar of 2% and 22% for predicting no change", "least_change_taken_as_resolved": "4%"}, "mean coordination number": {"bar": "missed, with an error in a change of 13% (15% among films), against a bar of 10% and 69% for predicting no change", "least_change_taken_as_resolved": "17%"}}}, "atoms_in_the_cell": {"Nb": 10, "O": 69, "Si": 18, "Ti": 2, "Zr": 2}, "density_g_per_cm3": 3.358, "youngs_modulus_gpa": 68.121, "mean_coordination": 4.688, "mean_bond_length_angstrom": 1.797, "formation_energy_ev_per_atom": -2.95, "bulk_modulus_gpa": 48.377, "shear_modulus_gpa": 26.919, "failures": [], "structure_from_the_learned_potential": {"cubic_cell_side_angstrom": 11.189, "positions_angstrom": {"Nb": [[7.189, 5.95, 9.731], [9.356, 9.446, 4.513], [9.732, 1.016, 1.423], [9.472, 7.051, 7.828], [3.898, 10.623, 8.39], [3.858, 2.266, 0.85], [1.377, 8.174, 8.91], [7.824, 5.264, 4.959], [10.945, 6.07, 3.392], [2.989, 2.772, 8.488]], "O": [[9.763, 10.682, 5.905], [7.655, 9.658, 4.171], [3.062, 7.272, 8.703], [1.012, 7.473, 10.554], [7.489, 4.09, 10.166], [1.963, 5.811, 5.725], [0.156, 4.08, 6.469], [8.684, 10.546, 8.812], [10.236, 8.471, 0.898], [6.761, 9.471, 6.639], [5.225, 0.248, 7.382], [0.361, 6.409, 7.761], [9.663, 5.504, 4.713], [9.99, 10.356, 2.828], [10.393, 8.434, 8.856], [0.764, 2.525, 9.428], [9.123, 1.541, 3.187], [3.552, 8.622, 2.824], [7.612, 5.98, 3.233], [9.056, 3.101, 5.408], [2.595, 1.979, 6.758], [4.298, 4.975, 6.313], [3.307, 0.995, 9.206], [0.605, 4.316, 3.478], [9.725, 1.396, 10.138], [3.232, 9.749, 6.813], [9.392, 8.244, 6.42], [3.198, 4.233, 3.975], [2.202, 3.14, 1.742], [6.628, 4.064, 5.946], [4.088, 0.586, 4.941], [0.712, 9.191, 7.095], [10.265, 7.873, 3.858], [2.194, 4.448, 8.029], [2.147, 9.748, 9.29], [7.718, 7.325, 8.405], [0.484, 4.931, 11.097], [5.762, 7.444, 2.332], [5.474, 6.85, 9.931], [5.123, 7.503, 7.267], [7.471, 6.497, 0.479], [2.816, 3.205, 10.505], [10.08, 5.831, 1.845], [1.521, 11.16, 5.457], [5.288, 2.737, 10.845], [7.072, 6.836, 5.662], [4.759, 3.138, 7.981], [4.821, 9.242, 9.262], [1.853, 8.655, 4.797], [7.18, 1.393, 9.785], [7.372, 3.39, 3.578], [8.989, 5.147, 7.051], [1.928, 2.034, 4.127], [5.988, 4.772, 1.76], [10.765, 2.501, 1.059], [1.205, 9.4, 2.279], [8.4, 0.002, 0.425], [7.195, 1.155, 5.053], [9.726, 2.646, 7.897], [6.277, 5.17, 8.226], [1.468, 6.878, 2.95], [11.114, 11.06, 0.814], [5.328, 8.695, 4.802], [4.187, 6.526, 4.267], [9.281, 6.068, 9.743], [5.129, 2.403, 2.353], [3.517, 0.604, 0.773], [7.456, 2.591, 1.068], [11.065, 0.352, 8.135]], "Si": [[3.398, 5.393, 5.068], [9.794, 3.746, 6.733], [2.616, 1.168, 5.31], [1.179, 5.213, 7.029], [8.426, 0.385, 10.014], [1.94, 3.434, 3.347], [2.003, 8.387, 3.21], [10.946, 9.667, 1.66], [6.143, 8.088, 6.177], [4.64, 7.665, 8.812], [5.524, 4.319, 7.114], [6.464, 3.286, 2.2], [6.874, 2.706, 10.684], [6.73, 6.229, 1.88], [1.807, 9.69, 6.019], [8.215, 2.164, 4.361], [4.749, 7.826, 3.522], [10.674, 1.741, 8.857]], "Ti": [[1.0, 3.325, 0.038], [10.102, 10.078, 7.627]], "Zr": [[5.873, 10.947, 5.527], [10.479, 6.673, 0.021]]}}, "structure_relaxed_by_dft": {"cubic_cell_side_angstrom": 11.168, "positions_angstrom": {"Nb": [[7.184, 5.938, 9.699], [9.346, 9.437, 4.501], [9.704, 1.014, 1.399], [9.452, 7.038, 7.778], [3.878, 10.604, 8.385], [3.853, 2.284, 0.863], [1.357, 8.158, 8.895], [7.82, 5.24, 4.95], [10.93, 6.067, 3.398], [2.982, 2.768, 8.491]], "O": [[9.733, 10.67, 5.897], [7.643, 9.624, 4.145], [3.039, 7.242, 8.709], [0.955, 7.479, 10.539], [7.5, 4.08, 10.137], [1.96, 5.825, 5.721], [0.164, 4.075, 6.474], [8.661, 10.521, 8.785], [10.176, 8.462, 0.907], [6.769, 9.449, 6.635], [5.222, 0.238, 7.384], [0.354, 6.41, 7.748], [9.657, 5.546, 4.754], [9.972, 10.367, 2.812], [10.345, 8.435, 8.819], [0.762, 2.519, 9.411], [9.12, 1.552, 3.173], [3.561, 8.61, 2.806], [7.633, 5.962, 3.224], [9.055, 3.11, 5.388], [2.572, 1.97, 6.758], [4.293, 4.97, 6.306], [3.3, 1.001, 9.211], [0.582, 4.302, 3.496], [9.692, 1.381, 10.13], [3.235, 9.709, 6.803], [9.371, 8.205, 6.352], [3.183, 4.221, 3.982], [2.193, 3.16, 1.745], [6.618, 4.032, 5.933], [4.081, 0.599, 4.955], [0.705, 9.148, 7.066], [10.289, 7.884, 3.838], [2.196, 4.453, 8.032], [2.133, 9.739, 9.259], [7.69, 7.315, 8.355], [0.452, 4.93, 11.049], [5.785, 7.434, 2.335], [5.466, 6.82, 9.925], [5.101, 7.484, 7.265], [7.517, 6.49, 0.476], [2.811, 3.221, 10.495], [10.053, 5.81, 1.854], [1.513, 11.125, 5.454], [5.278, 2.754, 10.821], [7.044, 6.8, 5.656], [4.754, 3.122, 7.966], [4.799, 9.22, 9.254], [1.858, 8.627, 4.772], [7.16, 1.39, 9.749], [7.365, 3.388, 3.57], [8.966, 5.121, 7.057], [1.909, 2.021, 4.119], [5.997, 4.772, 1.739], [10.753, 2.498, 1.044], [1.201, 9.378, 2.256], [8.361, 11.146, 0.424], [7.205, 1.148, 5.052], [9.702, 2.621, 7.884], [6.274, 5.163, 8.201], [1.475, 6.854, 2.921], [11.086, 11.037, 0.778], [5.319, 8.676, 4.81], [4.189, 6.513, 4.248], [9.262, 6.056, 9.68], [5.128, 2.406, 2.36], [3.494, 0.622, 0.792], [7.456, 2.579, 1.055], [11.062, 0.336, 8.138]], "Si": [[3.394, 5.393, 5.063], [9.781, 3.731, 6.729], [2.598, 1.166, 5.313], [1.185, 5.212, 7.028], [8.389, 0.365, 9.996], [1.92, 3.429, 3.351], [2.008, 8.366, 3.182], [10.918, 9.658, 1.65], [6.136, 8.063, 6.186], [4.618, 7.64, 8.812], [5.517, 4.302, 7.099], [6.465, 3.283, 2.187], [6.863, 2.704, 10.65], [6.753, 6.222, 1.871], [1.816, 9.651, 6.002], [8.213, 2.161, 4.349], [4.758, 7.818, 3.513], [10.651, 1.725, 8.852]], "Ti": [[0.991, 3.333, 0.039], [10.082, 10.063, 7.612]], "Zr": [[5.867, 10.926, 5.528], [10.403, 6.659, 0.034]]}}, "run_times": ["melt and quench on the learned potential PET-MAD-S 1.6, 6 runs (97 to 104 atoms): 5,026 to 5,818 s each on 4 vCPUs (AMD EPYC).", "r²SCAN+rVV10 relaxation in VASP, 6 runs (97 to 104 atoms): 557 to 1,941 s each on 16 vCPUs (AMD EPYC, Intel Xeon).", "r²SCAN response to a field in VASP, 4 runs (97 to 104 atoms): 1,864 to 3,602 s each on 16 vCPUs (AMD EPYC, Intel Xeon).", "r²SCAN response to a field in VASP (again, by damped steps, as the Born charges had missed their sum rule), 2 runs (101 to 104 atoms): 4,448 to 4,746 s each on 16 vCPUs (AMD EPYC).", "r²SCAN+rVV10 force constants in VASP, 4 runs (97 to 104 atoms): 477 to 932 s each on 16 vCPUs (AMD EPYC, Intel Xeon).", "r²SCAN+rVV10 elastic constants in VASP, 5 runs (101 to 104 atoms): 850 to 1,413 s each on 16 vCPUs (AMD EPYC, Intel Xeon).", "HSE06 levels in VASP, 4 runs (97 to 104 atoms): 177 to 315 s each on 16 vCPUs (AMD EPYC, Intel Xeon).", "r²SCAN optical spectrum in VASP, 4 runs (97 to 104 atoms): 668 to 1,045 s each on 16 vCPUs (AMD EPYC).", "r²SCAN+rVV10 elastic constants in VASP, with no result: 825 s on 16 vCPUs (Intel Xeon)."]}